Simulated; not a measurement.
{"series": "Capture at the (0/-1) level of defects on a site of Ti in tetragonal SrTiO₃", "what_changes": "the atom that is put in", "about": "These values are gathered from the members' own records, and the series may have further members that aren't given here. A pair of members is compared in the methods that have both. The methods disagree on it if two put it in opposite orders, each by more than any stated margin, and it's otherwise too close to tell if one is within that margin. Signs are counted likewise. A percentage is null where the mean size is within the margin. Agreement between methods doesn't show that they're right.", "quantities": [{"quantity": "the level above the valence band, in eV", "methods_and_checks": ["DFT, in supercells of 120 to 224 sites, with the screened hybrid HSE06, r²SCAN with 1/ε∞ of exact exchange (DD-r²SCAN), the middle-range hybrid HISS and plain r²SCAN. Each has its own band edges and its own curves, along the line between the two charges' minima. A small v is a vacancy. HSE06's levels passed their lab check, missing 55 measured ones, mostly in Si, Ge and GaN, by 0.13 eV on average (10% of the gap), while HISS's and r²SCAN's failed it. HSE06's differences within a host missed by 0.14 eV, nearly their own mean size, its only three in oxides were about 0.4 eV too shallow, and no gate oxide or silicon nitride was checked."], "members": [{"member": "Mg_Ti", "note": "-1 is never the stable charge. Its own record has further notes.", "HSE06": 1.04, "HISS": 1.44}, {"member": "Al_Ti", "note": "0 is never the stable charge. Its own record has further notes."}, {"member": "V_Ti", "note": "Its own record has further notes.", "HSE06": 2.55, "DD-r²SCAN": 2.65, "HISS": 2.68, "r²SCAN": 2.03}, {"member": "Cr_Ti", "note": "Its own record has further notes.", "DD-r²SCAN": 1.36, "HISS": 1.38, "r²SCAN": 0.97}, {"member": "Mn_Ti", "note": "Its own record has further notes.", "HSE06": 2.11, "DD-r²SCAN": 2.35, "HISS": 2.22, "r²SCAN": 2.07}, {"member": "Ni_Ti", "note": "-1 is never the stable charge. Its own record has further notes.", "HSE06": 0.89, "DD-r²SCAN": 1.05}, {"member": "Zn_Ti", "note": "-1 is never the stable charge. Its own record has further notes.", "HSE06": 1.23, "DD-r²SCAN": 1.18, "HISS": 1.71}, {"member": "Mo_Ti", "note": "Its own record has further notes.", "HSE06": 2.94, "DD-r²SCAN": 3.08, "HISS": 3.4, "r²SCAN": 2.18}, {"member": "Tc_Ti", "note": "Its own record has further notes. It's outside the gap in r²SCAN.", "HSE06": 3.27, "DD-r²SCAN": 3.56, "HISS": 3.81, "r²SCAN": 2.39}, {"member": "Ru_Ti", "note": "Its own record has further notes.", "HSE06": 2.33, "DD-r²SCAN": 2.58, "HISS": 2.73, "r²SCAN": 1.71}, {"member": "Rh_Ti", "note": "Its own record has further notes.", "HSE06": 1.27, "DD-r²SCAN": 1.49, "HISS": 1.57}, {"member": "Pd_Ti", "note": "Its own record has further notes.", "HSE06": 2.24, "DD-r²SCAN": 2.41, "HISS": 2.54, "r²SCAN": 1.78}, {"member": "Ag_Ti", "note": "0 is never the stable charge. Its own record has further notes.", "DD-r²SCAN": 1.07, "HISS": 1.13, "r²SCAN": 0.59}, {"member": "Cd_Ti", "note": "-1 is never the stable charge. Its own record has further notes.", "HSE06": 1.27, "HISS": 1.81}, {"member": "Os_Ti", "note": "Its own record has further notes.", "HSE06": 2.87, "DD-r²SCAN": 3.11, "HISS": 3.45, "r²SCAN": 2.07}, {"member": "Ir_Ti", "note": "Its own record has further notes.", "HSE06": 1.88, "DD-r²SCAN": 2.1, "HISS": 2.35, "r²SCAN": 1.26}, {"member": "Pt_Ti", "note": "Its own record has further notes. It's outside the gap in r²SCAN.", "HSE06": 3.27, "DD-r²SCAN": 3.45, "HISS": 3.75, "r²SCAN": 2.67}, {"member": "Au_Ti", "note": "0 is never the stable charge. Its own record has further notes.", "HSE06": 1.78, "DD-r²SCAN": 2.05, "HISS": 2.17, "r²SCAN": 1.34}]}, {"quantity": "the mean of the two charges' relaxation energies, in eV", "methods_and_checks": ["DFT, in supercells of 120 to 224 sites, with the screened hybrid HSE06, r²SCAN with 1/ε∞ of exact exchange (DD-r²SCAN), the middle-range hybrid HISS and plain r²SCAN. Each has its own band edges and its own curves, along the line between the two charges' minima. A small v is a vacancy. These missed their lab check: 20 in HSE06, mostly in GaN, were too large by 0.17 eV on average (53% of their mean), as an offset and not a factor, though changes within a host were good to 28%."], "members": [{"member": "Mg_Ti", "note": "-1 is never the stable charge. Its own record has further notes. HSE06's, DD-r²SCAN's and HISS's rest on an extended curve. In HSE06, DD-r²SCAN and HISS the relaxation energy of Mg_Ti(0) is from a calculated point that the curves leave out, where the carrier has partly spread.", "HSE06": 3.14, "HISS": 3.84}, {"member": "Al_Ti", "note": "0 is never the stable charge. Its own record has further notes. HSE06's, DD-r²SCAN's and HISS's rest on an extended curve.", "HSE06": 1.06, "DD-r²SCAN": 1.13, "HISS": 1.35}, {"member": "V_Ti", "note": "Its own record has further notes.", "HSE06": 1.07, "DD-r²SCAN": 1.06, "HISS": 1.24, "r²SCAN": 0.69}, {"member": "Cr_Ti", "note": "Its own record has further notes.", "HISS": 1.25, "r²SCAN": 0.88}, {"member": "Mn_Ti", "note": "Its own record has further notes. r²SCAN's rests on an extended curve.", "HSE06": 1.37, "DD-r²SCAN": 1.36, "HISS": 1.49, "r²SCAN": 1.13}, {"member": "Ni_Ti", "note": "-1 is never the stable charge. Its own record has further notes.", "HSE06": 1.2, "DD-r²SCAN": 1.21, "HISS": 1.34, "r²SCAN": 0.97}, {"member": "Zn_Ti", "note": "-1 is never the stable charge. Its own record has further notes. HSE06's, DD-r²SCAN's and HISS's rest on an extended curve. In HSE06, DD-r²SCAN and HISS the relaxation energy of Zn_Ti(0) is from a calculated point that the curves leave out, where the carrier has partly spread.", "HSE06": 3.16, "DD-r²SCAN": 3.09, "HISS": 3.89}, {"member": "Mo_Ti", "note": "Its own record has further notes.", "HSE06": 0.76, "DD-r²SCAN": 0.78, "r²SCAN": 0.52}, {"member": "Tc_Ti", "note": "Its own record has further notes. HSE06's, DD-r²SCAN's and HISS's rest on an extended curve.", "HSE06": 0.64, "DD-r²SCAN": 0.58, "HISS": 0.83}, {"member": "Ru_Ti", "note": "Its own record has further notes.", "r²SCAN": 0.63}, {"member": "Rh_Ti", "note": "Its own record has further notes.", "HSE06": 0.84, "DD-r²SCAN": 0.84, "HISS": 0.94, "r²SCAN": 0.69}, {"member": "Pd_Ti", "note": "Its own record has further notes. r²SCAN's rests on an extended curve.", "HISS": 1.36, "r²SCAN": 1.03}, {"member": "Ag_Ti", "note": "0 is never the stable charge. Its own record has further notes.", "HSE06": 1.07, "DD-r²SCAN": 1.06, "HISS": 1.21, "r²SCAN": 0.87}, {"member": "Cd_Ti", "note": "-1 is never the stable charge. Its own record has further notes. HSE06's, HISS's and r²SCAN's rest on an extended curve.", "HSE06": 2.92, "HISS": 3.55}, {"member": "Os_Ti", "note": "Its own record has further notes.", "HISS": 0.83, "r²SCAN": 0.54}, {"member": "Ir_Ti", "note": "Its own record has further notes.", "HISS": 0.9}, {"member": "Pt_Ti", "note": "Its own record has further notes. HSE06's, DD-r²SCAN's, HISS's and r²SCAN's rest on an extended curve.", "HSE06": 1.38, "DD-r²SCAN": 1.4, "HISS": 1.54}, {"member": "Au_Ti", "note": "0 is never the stable charge. Its own record has further notes.", "HSE06": 1.21, "DD-r²SCAN": 1.23, "HISS": 1.36, "r²SCAN": 1.04}]}, {"quantity": "the classical barrier to capturing an electron, in eV, where the level is in the gap and the curves give one under 2.5", "methods_and_checks": ["DFT, in supercells of 120 to 224 sites, with the screened hybrid HSE06, r²SCAN with 1/ε∞ of exact exchange (DD-r²SCAN), the middle-range hybrid HISS and plain r²SCAN. Each has its own band edges and its own curves, along the line between the two charges' minima. A small v is a vacancy. These missed their lab check: half of 16 in HSE06 were 0.12 to 2.3 eV where the measured activation energy is under 0.09, so a high one doesn't show that the real capture is slow."], "members": [{"member": "Mg_Ti", "note": "-1 is never the stable charge. Its own record has further notes. HSE06's, DD-r²SCAN's and HISS's rest on an extended curve."}, {"member": "Al_Ti", "note": "0 is never the stable charge. Its own record has further notes."}, {"member": "V_Ti", "note": "Its own record has further notes.", "HSE06": 0.02, "DD-r²SCAN": 0.0, "HISS": 0.0, "r²SCAN": 0.07}, {"member": "Cr_Ti", "note": "Its own record has further notes.", "r²SCAN": 0.05}, {"member": "Mn_Ti", "note": "Its own record has further notes. HSE06's, HISS's and r²SCAN's rest on an extended curve.", "HSE06": 0.01, "DD-r²SCAN": 0.0, "HISS": 0.01}, {"member": "Ni_Ti", "note": "-1 is never the stable charge. Its own record has further notes. HSE06's, DD-r²SCAN's, HISS's and r²SCAN's rest on an extended curve.", "r²SCAN": 0.05}, {"member": "Zn_Ti", "note": "-1 is never the stable charge. Its own record has further notes. HSE06's, DD-r²SCAN's and HISS's rest on an extended curve."}, {"member": "Mo_Ti", "note": "Its own record has further notes.", "HSE06": 0.04, "DD-r²SCAN": 0.0, "HISS": 0.02, "r²SCAN": 0.07}, {"member": "Tc_Ti", "note": "Its own record has further notes. DD-r²SCAN's rests on an extended curve.", "DD-r²SCAN": 0.06}, {"member": "Ru_Ti", "note": "Its own record has further notes. HSE06's, DD-r²SCAN's and HISS's rest on an extended curve.", "HSE06": 0.01, "DD-r²SCAN": 0.04, "HISS": 0.04, "r²SCAN": 0.0}, {"member": "Rh_Ti", "note": "Its own record has further notes."}, {"member": "Pd_Ti", "note": "Its own record has further notes. HSE06's, DD-r²SCAN's and HISS's rest on an extended curve.", "HSE06": 0.0, "DD-r²SCAN": 0.0, "HISS": 0.0, "r²SCAN": 0.07}, {"member": "Ag_Ti", "note": "0 is never the stable charge. Its own record has further notes."}, {"member": "Cd_Ti", "note": "-1 is never the stable charge. Its own record has further notes."}, {"member": "Os_Ti", "note": "Its own record has further notes.", "HSE06": 0.02, "DD-r²SCAN": 0.0, "HISS": 0.01, "r²SCAN": 0.05}, {"member": "Ir_Ti", "note": "Its own record has further notes.", "r²SCAN": 0.06}, {"member": "Pt_Ti", "note": "Its own record has further notes. HSE06's and DD-r²SCAN's rest on an extended curve."}, {"member": "Au_Ti", "note": "0 is never the stable charge. Its own record has further notes.", "HSE06": 0.03, "DD-r²SCAN": 0.05, "HISS": 0.05, "r²SCAN": 0.0}]}, {"quantity": "the classical barrier to capturing a hole, in eV, where the level is in the gap and the curves give one under 2.5", "methods_and_checks": ["DFT, in supercells of 120 to 224 sites, with the screened hybrid HSE06, r²SCAN with 1/ε∞ of exact exchange (DD-r²SCAN), the middle-range hybrid HISS and plain r²SCAN. Each has its own band edges and its own curves, along the line between the two charges' minima. A small v is a vacancy. These missed their lab check: half of 16 in HSE06 were 0.12 to 2.3 eV where the measured activation energy is under 0.09, so a high one doesn't show that the real capture is slow."], "members": [{"member": "Mg_Ti", "note": "-1 is never the stable charge. Its own record has further notes. HSE06's rests on an extended curve."}, {"member": "Al_Ti", "note": "0 is never the stable charge. Its own record has further notes. HSE06's, DD-r²SCAN's and HISS's rest on an extended curve.", "DD-r²SCAN": 0.06, "HISS": 0.07}, {"member": "V_Ti", "note": "Its own record has further notes. HSE06's, HISS's and r²SCAN's rest on an extended curve."}, {"member": "Cr_Ti", "note": "Its own record has further notes. HSE06's, DD-r²SCAN's, HISS's and r²SCAN's rest on an extended curve.", "HSE06": 0.01, "DD-r²SCAN": 0.02, "HISS": 0.01, "r²SCAN": 0.0}, {"member": "Mn_Ti", "note": "Its own record has further notes."}, {"member": "Ni_Ti", "note": "-1 is never the stable charge. Its own record has further notes.", "HSE06": 0.02, "DD-r²SCAN": 0.0, "HISS": 0.01, "r²SCAN": 0.0}, {"member": "Zn_Ti", "note": "-1 is never the stable charge. Its own record has further notes."}, {"member": "Mo_Ti", "note": "Its own record has further notes. HSE06's, DD-r²SCAN's, HISS's and r²SCAN's rest on an extended curve."}, {"member": "Tc_Ti", "note": "Its own record has further notes. HSE06's is over 2.5."}, {"member": "Ru_Ti", "note": "Its own record has further notes. HSE06's, DD-r²SCAN's, HISS's and r²SCAN's rest on an extended curve."}, {"member": "Rh_Ti", "note": "Its own record has further notes. HSE06's, DD-r²SCAN's, HISS's and r²SCAN's rest on an extended curve.", "HSE06": 0.06, "r²SCAN": 0.0}, {"member": "Pd_Ti", "note": "Its own record has further notes."}, {"member": "Ag_Ti", "note": "0 is never the stable charge. Its own record has further notes. HSE06's, DD-r²SCAN's and HISS's rest on an extended curve.", "HSE06": 0.0, "DD-r²SCAN": 0.0, "HISS": 0.0, "r²SCAN": 0.02}, {"member": "Cd_Ti", "note": "-1 is never the stable charge. Its own record has further notes. r²SCAN's rests on an extended curve."}, {"member": "Os_Ti", "note": "Its own record has further notes. HSE06's, DD-r²SCAN's, HISS's and r²SCAN's rest on an extended curve."}, {"member": "Ir_Ti", "note": "Its own record has further notes. HSE06's, DD-r²SCAN's, HISS's and r²SCAN's rest on an extended curve."}, {"member": "Pt_Ti", "note": "Its own record has further notes."}, {"member": "Au_Ti", "note": "0 is never the stable charge. Its own record has further notes.", "r²SCAN": 0.03}]}]}